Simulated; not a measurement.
{"film": "amorphous In–Ga oxide (In:Ga = 1:2)", "defect": "one H in an oxygen vacancy", "method": "Plane-wave PAW DFT in VASP 6.6.1, with the potentials In_d, Ga_d_GW, Zn, O and H, at 450 eV, in a periodic amorphous cell of about 72 metal atoms, made self-consistent at the one k-point (¼, ¼, ¼). Each run begins with a rough one in PBEsol, which in a charged cell gives a BRMIX warning, as it starts from neutral atoms. Every run is a single point at a structure that r²SCAN relaxed in our DFT code, in a cell that a learned potential had quenched. A defect's structure is a minimum from a search about one site. It needn't be the lowest there, nor its charge the stable one. The cell has one defect for about 100 O, and a uniform background cancels any charge. Its O are matched to the perfect film's by the least movement, which also names any vacant site, and a distance from the defect is from the nearest of that site and its H. r²SCAN and LAK are meta-GGAs, and HSE06 is a screened hybrid. A hyperfine coupling, as ESR or ENDOR sees it, is between the cell's one unpaired electron and a nucleus, with the atoms at rest, scalar relativity and no spin–orbit coupling. It has an isotropic (Fermi contact) part and a dipolar one, and its principal values include both. The core's polarisation is included for O, and left out for the metals. The nuclear g-factors are 5.586 for ¹H, −0.758 for ¹⁷O, 1.231 for ¹¹⁵In, 1.344 for ⁶⁹Ga and 0.350 for ⁶⁷Zn, from PySCF's table. An atom's spin is that within its own sphere, so the atoms' spins add up to less than one, and H's small sphere holds only about 37% of a neutral H atom's. The spread is the share of the atoms over which the spin lies, by the participation ratio of their spins' sizes. The pattern's standard deviation is that in field of all the ESR lines together, resolved splittings included, from the couplings of all the cell's In, Ga and H, taken as those isotopes, over all directions, at a g of 2 and in a much greater field. It isn't one line's width, and where one nucleus gives most of it, ESR may see separate lines. In, Ga and Zn count as bonded to O within 2.65, 2.35 and 2.5 Å, and to H within 2.45, 2.2 and 2.25, and H to O within 1.3.", "film's_making": "The film is modelled by 8 cubic, periodic and stoichiometric cells of 180 atoms, with no surface and no hydrogen of their own. A learned potential cooled each from a melt, at 10 K/ps from 1,900 to 700 K, at no pressure. r²SCAN relaxed the cells to zero pressure, though a cube keeps a shear stress of about 1 GPa, and aged them: it put a vacancy (neutral, and +2) or a proton at each O, or a hydride beside each metal atom, relaxed, undid that and relaxed again, and kept any form that was over 0.04 eV lower with no O–O or metal–metal bond. A wider search can still find lower ones. A sputtered or ALD film isn't made so, and its structure may differ.", "known_errors": "Such a form is almost never the stable one, and many sites have none. Of about 2,100, 99% lay over the mean of the two neighbouring charges in HSE06, and a neutral H atom by 1.7 to 3.2 eV. In eight small radicals in r²SCAN, each element's largest principal values were on average within 3% of those of PySCF with all electrons. In another, whose spin lies in a p orbital of O, r²SCAN's isotropic part there was 50% too large, and HSE06's 4%. At a Zn with spin in its d shell, the core's term that is left out can exceed the isotropic coupling. In six defects' cells in r²SCAN, four k-points moved the largest isotropic coupling by at most 3%, though in three the gap closed, so a larger cell, which wasn't tried, might not hold the electron so. LAK's and HSE06's values are at r²SCAN's structure, and would differ at their own. No second code has repeated a film.", "lab_check": "Against the largest principal values at ten nuclei, of interstitial Zn in ZnSe, H in CaF₂, muonium in MgO and the radicals ZnH, GaO and InO, HSE06's median miss was 5%, with eight within 30%, which passes our bars of 15% and three quarters. r²SCAN's was 5%, and LAK's 6%. But the only Ga and In among them, in GaO and InO, were 46 and 68% too small in HSE06, 30 and 44% in r²SCAN, and 10 and 12% in LAK. We found no measured coupling of a vacancy, or in a film.", "series": "Hyperfine couplings: single H atoms in oxygen vacancies in amorphous In–Ga oxide (In:Ga = 1:2)", "cell": {"name": "cell 2, site 159", "atoms_with_no_defect": "In24 Ga48 O108", "side_Å": 13.1, "film's_density_g/cm³": 5.82}, "charge": "0", "hydrogen_is": "H on metal", "metals_about_the_vacant_site_in_the_perfect_film": "In4", "atoms_within_4_Å_of_the_defect_or_described_below,_by_their_numbers_in_this_cell,_xyz_in_Å": "the vacant site: -0.23 0.36 0.04; H 179: 0.00 0.00 0.00; In 17: 0.87 -0.07 -1.56; O 79: -1.90 1.11 0.64; In 6: -1.34 -1.62 0.86; In 22: -2.08 0.88 -1.30; O 142: 0.62 -2.53 0.78; O 138: 2.01 -0.22 1.85; O 104: -0.46 -1.71 -2.16; O 75: -0.54 1.12 -2.66; O 82: 2.54 -1.23 -0.96; Ga 43: 2.31 -1.73 0.83; O 146: -2.70 -1.15 -0.79; O 96: 2.44 1.87 -0.49; O 133: -1.15 -0.99 2.82; In 15: 0.76 -0.59 3.47; O 100: 1.45 2.89 1.99; Ga 26: -2.87 2.13 1.75; In 20: 1.46 3.68 0.11; In 23: 3.16 1.46 1.53; Ga 29: -2.07 -2.59 -2.04; O 84: -1.63 -3.57 -0.18; O 105: -1.58 2.78 2.89; In 21: -3.23 -6.13 3.19; In 7: -3.54 -4.69 -0.23; O 167: -0.47 4.40 -0.46; O 115: 3.07 5.18 0.31", "about_this_form": ["A wider search in r²SCAN has since found a lower form at this site and charge.", "In r²SCAN this form's highest filled level lies over the conduction edge or within 0.3 eV of it, so in a larger cell the band may take its electrons."], "electrons": "one more than O²⁻, OH⁻, H⁻ and H₂ need", "spin's_spread": {"r²SCAN": 0.151, "LAK": 0.132, "HSE06": 0.089}, "atom_with_the_most_spin_in_its_sphere": {"r²SCAN": "In 20", "LAK": "In 20", "HSE06": "In 20"}, "nuclei,_which_are_any_H_and_the_atoms_with_the_most_spin_or_contact_density": [{"nucleus": "¹H of atom 179", "neighbours_(and_how_many_O_each_metal_has)": "In at 1.79 Å (4 O), In at 2.27 Å (5 O); nearest O at 2.29 and 2.72 Å", "spin_in_s,_p_and_d": {"r²SCAN": "0.007 0.000 0.000", "LAK": "0.006 0.000 0.000", "HSE06": "0.005 0.000 0.000"}, "isotropic_coupling_MHz": {"r²SCAN": 25.8, "LAK": 24.8, "HSE06": 20.5}, "principal_values_MHz": {"r²SCAN": [25.3, 25.4, 26.6], "LAK": [24.2, 24.4, 25.7], "HSE06": [19.9, 20.1, 21.6]}}, {"nucleus": "¹¹⁵In of atom 20", "neighbours": "O at 2.04, 2.13, 2.15 and 2.21 Å; nearest metal In at 3.14 Å", "from_the_defect_Å": 3.73, "in_the_perfect_film": "O at 2.01, 2.09, 2.20, 2.23 and 2.26 Å; nearest metal Ga at 3.04 Å", "moved_from_there_Å": 2.22, "spin_in_s,_p_and_d": {"r²SCAN": "0.094 0.014 -0.002", "LAK": "0.104 0.015 -0.004", "HSE06": "0.125 0.016 0.000"}, "isotropic_coupling_MHz": {"r²SCAN": 3064, "LAK": 3201, "HSE06": 3711}, "principal_values_MHz": {"r²SCAN": [3048, 3051, 3092], "LAK": [3182, 3186, 3236], "HSE06": [3692, 3696, 3746]}}, {"nucleus": "¹⁷O of atom 167", "neighbours_(and_how_many_O_each_metal_has)": "Ga at 1.87 Å (4 O), Ga at 1.92 Å (4 O), In at 2.13 Å (4 O)", "from_the_defect_Å": 4.08, "in_the_perfect_film": "Ga at 1.85 Å (4 O), Ga at 1.90 Å (4 O), In at 2.23 Å (5 O)", "moved_from_there_Å": 0.14, "spin_in_s,_p_and_d": {"r²SCAN": "0.014 0.023 0.000", "LAK": "0.014 0.029 0.000", "HSE06": "0.018 0.025 0.000"}, "isotropic_coupling_MHz": {"r²SCAN": -136, "LAK": -142, "HSE06": -167}, "principal_values_MHz": {"r²SCAN": [-131, -132, -146], "LAK": [-137, -137, -152], "HSE06": [-161, -162, -179]}}, {"nucleus": "¹⁷O of atom 115", "neighbours_(and_how_many_O_each_metal_has)": "Ga at 1.88 Å (4 O), Ga at 1.99 Å (4 O), In at 2.21 Å (4 O)", "from_the_defect_Å": 5.85, "in_the_perfect_film": "Ga at 1.83 Å (4 O), Ga at 1.99 Å (5 O), Ga at 2.02 Å (6 O)", "moved_from_there_Å": 0.58, "spin_in_s,_p_and_d": {"r²SCAN": "0.010 0.017 0.000", "LAK": "0.010 0.021 0.000", "HSE06": "0.013 0.017 0.000"}, "isotropic_coupling_MHz": {"r²SCAN": -99, "LAK": -100, "HSE06": -123}, "principal_values_MHz": {"r²SCAN": [-95, -96, -107], "LAK": [-96, -96, -108], "HSE06": [-118, -119, -132]}}, {"nucleus": "¹¹⁵In of atom 23", "neighbours": "O at 2.06, 2.10, 2.14, 2.18 and 2.28 Å; nearest metal Ga at 3.06 Å", "from_the_defect_Å": 3.8, "in_the_perfect_film": "O at 2.08, 2.09, 2.11, 2.18 and 2.21 Å; nearest metal Ga at 3.07 Å", "moved_from_there_Å": 0.24, "spin_in_s,_p_and_d": {"r²SCAN": "0.011 0.000 0.000", "LAK": "0.011 0.000 0.000", "HSE06": "0.013 0.001 0.001"}, "isotropic_coupling_MHz": {"r²SCAN": 365, "LAK": 322, "HSE06": 372}, "principal_values_MHz": {"r²SCAN": [364, 364, 366], "LAK": [321, 321, 324], "HSE06": [371, 371, 374]}}, {"nucleus": "¹¹⁵In of atom 21", "neighbours": "O at 2.19, 2.21, 2.22, 2.24, 2.26 and 2.45 Å; nearest metal Ga at 3.10 Å", "from_the_defect_Å": 7.64, "in_the_perfect_film": "O at 2.18, 2.22, 2.22, 2.23, 2.26 and 2.44 Å; nearest metal Ga at 3.11 Å", "moved_from_there_Å": 0.06, "spin_in_s,_p_and_d": {"r²SCAN": "0.009 0.001 0.000", "LAK": "0.008 0.001 0.000", "HSE06": "0.008 0.001 0.000"}, "isotropic_coupling_MHz": {"r²SCAN": 282, "LAK": 234, "HSE06": 235}, "principal_values_MHz": {"r²SCAN": [282, 282, 283], "LAK": [233, 234, 235], "HSE06": [234, 235, 236]}}, {"nucleus": "¹¹⁵In of atom 7", "neighbours": "O at 2.16, 2.17, 2.22, 2.22, 2.26 and 2.28 Å; nearest metal Ga at 3.10 Å", "from_the_defect_Å": 5.88, "in_the_perfect_film": "O at 2.17, 2.19, 2.23, 2.24, 2.25 and 2.26 Å; nearest metal Ga at 3.10 Å", "moved_from_there_Å": 0.06, "spin_in_s,_p_and_d": {"r²SCAN": "0.008 0.001 0.000", "LAK": "0.008 0.001 0.000", "HSE06": "0.008 0.001 0.000"}, "isotropic_coupling_MHz": {"r²SCAN": 266, "LAK": 220, "HSE06": 228}, "principal_values_MHz": {"r²SCAN": [265, 265, 267], "LAK": [219, 219, 221], "HSE06": [227, 227, 229]}}], "ESR_pattern's_standard_deviation_mT": {"whole": {"r²SCAN": 322.8, "LAK": 334.4, "HSE06": 386.3}, "without_the_nucleus_that_adds_most": {"r²SCAN": 73.4, "LAK": 62.5, "HSE06": 64.9}}, "run_times": ["r²SCAN single point with spin, and hyperfine couplings, in VASP (180 atoms): 2,683 s on 16 vCPUs (AMD EPYC).", "LAK single point with spin, and hyperfine couplings, in VASP (180 atoms): 1,906 s on 16 vCPUs (Intel Xeon).", "HSE06 single point with spin, and hyperfine couplings, in VASP (180 atoms): 5,707 s on 32 vCPUs (AMD EPYC)."]}